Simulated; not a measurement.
{"formula": "Ba4InGe3", "space_group": "Pmm2", "property": "Bader charges", "method": {"name": "r²SCAN, with Bader's analysis of the density", "program": "our DFT code", "known_error": "In our tests on over 100 crystals, our DFT code's and VASP's mean charges of an element differed by 0.01 e in the median, and by about 0.3 e at most, in perchlorates, where our DFT code's match a calculation with all the electrons."}, "notes": ["Sites are numbered by element in the order of the structure's list, and are given only where an element's atoms differ by 0.05 e or more.", "A Bader charge is not an oxidation state: in a salt it's usually smaller, and in an alloy it also counts how the atoms share the space.", "Our own script averages the atoms' charges, and gives any maximum of the density on a bond between two like atoms of a non-metal or metalloid to those atoms.", "Electrons between the atoms, as in an electride, count as an atom's unless the density has a maximum there."], "caution": "The crystal's structure or ground state is in some doubt; see the notes after the results.", "structure": {"cell": {"a": 4.454, "b": 5.11, "c": 12.393}, "sites": [["Ba", "1a", 0, 0, 0], ["Ba", "1b", 0, 0.5, 0.4794], ["Ba", "1c", 0.5, 0, 0.2607], ["Ba", "1d", 0.5, 0.5, 0.7686], ["In", "1a", 0, 0, 0.6877], ["Ge", "1b", 0, 0.5, 0.1908], ["Ge", "1c", 0.5, 0, 0.5521], ["Ge", "1d", 0.5, 0.5, 0.0664]], "relaxed_in": "r²SCAN", "starting_structure": "a calculated one from the Alexandria database"}, "values": {"mean_charges_e": {"Ba": 1.15, "In": -0.86, "Ge": -1.25}, "charges_of_unlike_sites_e": {"Ba1": 1.16, "Ba2": 1.18, "Ba3": 1.17, "Ba4": 1.12, "Ge1": -1.16, "Ge2": -1.44, "Ge3": -1.15}, "mean_basin_volumes_Å3": {"Ba": 32.3, "In": 40.3, "Ge": 37.6}}, "ground_state": {"method": "r²SCAN", "program": "our DFT code", "energy_above_hull_meV_per_atom": 18, "magnetic_order": "ferromagnetic", "kind_of_order_is_decided_in_this_method": false}, "notes_on_the_results": {"notes": ["The remaining notes are on the crystal's structure and ground state.", "The magnetic order is undecided, since no order with opposed spins was tried. DFT often gives a metal weak moments that the real one lacks, so this one's may not be real."]}, "run_times": {"this_property": ["Our DFT code, r²SCAN single point with Bader charges, 2 runs (8 atoms, 324 k-points, spin-polarised): 58 to 65 s each on 16 vCPUs (AMD EPYC)."]}}